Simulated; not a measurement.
{"material": "amorphous Hf₅₃Al₂₇Si₂₀ oxide", "family": "amorphous high-κ oxides", "design": {"base": "Hf", "second": "Al", "second_percent": 27, "third": "Si", "third_percent": 20, "fourth": null, "fourth_percent": 0, "nitrogen": 0}, "nominal_atomic_percent": {"Al": 9.42, "Hf": 18.5, "O": 65.1, "Si": 6.98}, "method": "One cell of this glass, which learned potentials quenched from the melt and DFT then relaxed. One cell's values scatter about the glass's. Springs kept the hot anions from pairing. So fast a quench leaves more disorder than a real glass has, and the composition may really crystallise or unmix. VASP then calculated the cells in r²SCAN+rVV10 at one k-point, without spin. A cell counts as relaxed if no force is over 0.15 eV/Å. A learned potential proposes how the ions follow a strain or a field, and directions in which it slides are pinned. That can leave one cell's modulus a fifth too high. The moduli are Voigt's averages, an upper bound. Neighbours are counted within 1.32 times the cation's usual distance to its three nearest anions, and their means are over the cations. The mean bond length averages each kind of bond's median. The formation energy is from the elements' crystals and molecules, whose runs had their own cutoff and k-meshes, with no correction. The electrons' responses are plain r²SCAN's. The spectrum is of independent electrons on a finer mesh, with the empty bands raised by HSE06's shift. Tauc's line is fitted where α is 30,000 to 200,000 per cm, and no gap is given where it ends well below the cells' lowest transitions. The index is at 633 nm, from ε∞ in a finite field, with that spectrum's dispersion.", "check_against_measurements": {"summary": "Against measurements on dense films and bulk glasses of oxides and oxynitrides, this method's mean error, and its root-mean-square error in a change, were: density 1% low and 5% (45 cases); Young's modulus 18% low and 21% (29 cases); index 1% high and 3% (34 cases); dielectric constant κ 3% low and 37% (76 cases); Tauc gap 13% low and 23% (31 cases, and 1 with no value). Over amorphous materials of all sorts, they were 1% high and 2% for 50 bond lengths, and 1% high and 13% for 53 coordination numbers. No formation energy or thermal conductivity was compared.", "properties": {"density": {"bar": "met", "least_change_taken_as_resolved": "12%"}, "Young's modulus": {"bar": "missed, with an error in a change of 21% (23% among films), against a bar of 11% and 64% for predicting no change", "least_change_taken_as_resolved": "26%"}, "refractive index": {"bar": "missed, with an error in a change of 4.1% among films, against a bar of 3.5% and 19% for predicting no change", "least_change_taken_as_resolved": "7%"}, "dielectric constant κ": {"bar": "missed, with an error in a change of 37% (45% among films), against a bar of 15% and 90% for predicting no change", "least_change_taken_as_resolved": "57%"}, "Tauc gap": {"bar": "missed, with an error in a change of 23%, against a bar of 9% and 39% for predicting no change", "least_change_taken_as_resolved": "26%"}, "mean bond length": {"bar": "missed, with an error in a change of 2.7% among films, against a bar of 2% and 22% for predicting no change", "least_change_taken_as_resolved": "4%"}, "mean coordination number": {"bar": "missed, with an error in a change of 13% (15% among films), against a bar of 10% and 69% for predicting no change", "least_change_taken_as_resolved": "17%"}}}, "atoms_in_the_cell": {"Al": 10, "Hf": 18, "O": 65, "Si": 7}, "density_g_per_cm3": 6.396, "youngs_modulus_gpa": 118.853, "mean_coordination": 5.257, "mean_bond_length_angstrom": 1.958, "formation_energy_ev_per_atom": -3.418, "bulk_modulus_gpa": 105.804, "shear_modulus_gpa": 45.268, "failures": [], "structure_from_the_learned_potential": {"cubic_cell_side_angstrom": 10.72, "positions_angstrom": {"Al": [[2.62, 7.506, 5.446], [0.189, 6.743, 4.015], [3.436, 5.009, 4.519], [7.422, 9.092, 4.924], [7.098, 10.636, 2.379], [6.116, 3.765, 9.658], [5.579, 8.612, 0.91], [1.012, 9.704, 3.732], [9.747, 2.633, 9.26], [8.749, 10.58, 7.184]], "Hf": [[8.539, 7.471, 1.431], [9.402, 5.816, 9.483], [2.201, 7.781, 9.061], [2.042, 1.907, 3.837], [1.015, 0.276, 8.209], [5.847, 0.405, 9.425], [2.926, 6.971, 1.916], [4.427, 9.594, 4.058], [0.368, 4.635, 1.732], [7.898, 2.475, 1.553], [5.676, 5.09, 1.765], [5.41, 2.252, 4.201], [7.124, 8.079, 8.563], [8.362, 5.11, 3.801], [10.514, 7.716, 7.044], [0.204, 4.418, 5.706], [9.026, 10.698, 10.291], [7.332, 3.961, 6.894]], "O": [[2.387, 9.685, 8.747], [7.723, 10.149, 8.762], [2.333, 0.639, 6.771], [3.639, 6.478, 9.326], [9.324, 2.005, 0.128], [7.193, 6.148, 2.318], [0.234, 0.532, 4.15], [4.457, 0.634, 5.254], [0.951, 8.264, 4.752], [6.043, 7.953, 4.765], [5.77, 9.005, 9.951], [2.199, 8.389, 0.416], [3.931, 5.344, 2.848], [9.188, 8.922, 0.271], [0.425, 10.426, 10.246], [0.805, 2.32, 8.648], [2.573, 10.497, 3.762], [9.005, 9.461, 4.225], [7.021, 8.875, 1.886], [4.235, 6.225, 5.584], [9.528, 1.016, 8.436], [6.418, 10.285, 4.029], [7.828, 9.105, 6.624], [5.811, 7.365, 7.34], [6.336, 2.661, 5.873], [6.209, 4.777, 8.269], [8.93, 3.989, 5.542], [3.848, 1.659, 2.643], [4.582, 1.083, 0.053], [1.835, 7.489, 7.075], [3.668, 3.279, 4.568], [1.888, 5.767, 4.974], [9.244, 6.981, 3.289], [3.642, 9.103, 5.942], [6.482, 3.922, 3.281], [1.308, 3.007, 2.387], [3.309, 7.897, 3.67], [9.084, 3.875, 2.267], [4.867, 7.039, 1.17], [6.976, 3.896, 0.489], [8.787, 7.005, 7.925], [6.321, 1.555, 2.493], [4.596, 9.876, 1.865], [10.418, 9.735, 7.265], [8.818, 3.966, 8.539], [10.107, 6.43, 5.648], [2.769, 3.992, 9.099], [7.696, 6.815, 10.187], [0.537, 9.388, 2.088], [0.28, 7.152, 9.059], [2.317, 5.387, 0.589], [6.521, 2.201, 8.979], [10.519, 4.92, 3.748], [0.654, 4.791, 7.654], [4.723, 4.412, 10.668], [1.156, 2.802, 5.349], [7.326, 0.449, 0.569], [9.809, 6.015, 0.721], [0.166, 4.164, 10.106], [8.66, 0.859, 2.877], [1.097, 6.47, 2.472], [4.818, 0.029, 7.793], [6.9, 5.593, 5.572], [2.337, 0.287, 1.031], [8.786, 0.861, 5.717]], "Si": [[3.866, 0.623, 1.4], [1.207, 3.875, 8.842], [1.328, 9.78, 0.752], [3.379, 5.103, 10.105], [9.333, 0.345, 4.288], [5.761, 6.749, 5.856], [3.769, 10.65, 6.59]]}}, "structure_relaxed_by_dft": {"cubic_cell_side_angstrom": 10.7, "positions_angstrom": {"Al": [[2.618, 7.493, 5.442], [0.19, 6.722, 4.021], [3.415, 4.991, 4.515], [7.419, 9.061, 4.899], [7.077, 10.618, 2.357], [6.118, 3.781, 9.643], [5.566, 8.596, 0.9], [0.999, 9.68, 3.724], [9.741, 2.63, 9.251], [8.736, 10.558, 7.161]], "Hf": [[8.535, 7.453, 1.436], [9.388, 5.804, 9.478], [2.193, 7.778, 9.043], [2.049, 1.886, 3.851], [1.006, 0.284, 8.185], [5.846, 0.423, 9.402], [2.918, 6.955, 1.909], [4.426, 9.567, 4.041], [0.366, 4.625, 1.743], [7.895, 2.468, 1.543], [5.664, 5.079, 1.769], [5.408, 2.25, 4.192], [7.115, 8.06, 8.556], [8.337, 5.107, 3.81], [10.479, 7.698, 7.034], [0.199, 4.405, 5.701], [9.007, 10.675, 10.257], [7.321, 3.936, 6.902]], "O": [[2.389, 9.682, 8.729], [7.706, 10.136, 8.723], [2.312, 0.631, 6.732], [3.641, 6.483, 9.315], [9.32, 1.99, 0.133], [7.19, 6.133, 2.314], [0.236, 0.537, 4.139], [4.449, 0.619, 5.232], [0.944, 8.247, 4.752], [6.03, 7.933, 4.749], [5.763, 9.007, 9.927], [2.192, 8.38, 0.421], [3.914, 5.325, 2.844], [9.16, 8.886, 0.224], [0.422, 10.409, 10.218], [0.811, 2.319, 8.621], [2.565, 10.458, 3.747], [8.996, 9.443, 4.193], [7.01, 8.855, 1.875], [4.215, 6.211, 5.576], [9.508, 1.023, 8.413], [6.415, 10.266, 4.015], [7.844, 9.062, 6.598], [5.792, 7.371, 7.329], [6.321, 2.644, 5.873], [6.208, 4.804, 8.261], [8.907, 3.976, 5.552], [3.85, 1.65, 2.652], [4.573, 1.102, 0.042], [1.824, 7.474, 7.065], [3.666, 3.266, 4.572], [1.868, 5.754, 4.969], [9.228, 6.971, 3.296], [3.636, 9.075, 5.931], [6.467, 3.92, 3.289], [1.311, 3.001, 2.416], [3.301, 7.874, 3.667], [9.065, 3.87, 2.27], [4.862, 7.021, 1.165], [6.976, 3.901, 0.49], [8.762, 6.975, 7.92], [6.307, 1.555, 2.472], [4.593, 9.86, 1.85], [10.397, 9.717, 7.255], [8.802, 3.958, 8.537], [10.069, 6.411, 5.64], [2.774, 3.991, 9.065], [7.675, 6.795, 10.185], [0.506, 9.379, 2.079], [0.275, 7.152, 9.056], [2.318, 5.374, 0.586], [6.539, 2.222, 8.952], [10.49, 4.903, 3.752], [0.632, 4.806, 7.655], [4.72, 4.403, 10.65], [1.167, 2.797, 5.362], [7.303, 0.44, 0.55], [9.801, 5.999, 0.732], [0.168, 4.142, 10.098], [8.649, 0.857, 2.852], [1.098, 6.452, 2.481], [4.804, 0.046, 7.778], [6.882, 5.578, 5.573], [2.327, 0.297, 1.033], [8.76, 0.86, 5.697]], "Si": [[3.861, 0.63, 1.392], [1.208, 3.874, 8.825], [1.318, 9.769, 0.751], [3.381, 5.099, 10.079], [9.316, 0.348, 4.266], [5.743, 6.737, 5.852], [3.756, 10.625, 6.575]]}}, "run_times": ["melt and quench on the learned potential PET-MAD-S 1.6 (with VASP's single points, to correct its pressure), 6 runs (98 to 103 atoms): 4,706 to 5,790 s each on 4 vCPUs (AMD EPYC).", "r²SCAN+rVV10 relaxation in VASP, 6 runs (98 to 103 atoms): 281 to 728 s each on 16 vCPUs (AMD EPYC, Intel Xeon).", "r²SCAN response to a field in VASP, 4 runs (98 to 103 atoms): 677 to 1,993 s each on 16 vCPUs (AMD EPYC, Intel Xeon).", "r²SCAN+rVV10 force constants in VASP, 4 runs (98 to 103 atoms): 549 to 813 s each on 16 vCPUs (AMD EPYC).", "r²SCAN+rVV10 elastic constants in VASP, 6 runs (98 to 103 atoms): 676 to 1,325 s each on 16 vCPUs (AMD EPYC, Intel Xeon).", "HSE06 levels in VASP, 4 runs (98 to 103 atoms): 119 to 255 s each on 16 vCPUs (AMD EPYC, Intel Xeon).", "r²SCAN optical spectrum in VASP, 4 runs (98 to 103 atoms): 538 to 750 s each on 16 vCPUs (AMD EPYC)."]}